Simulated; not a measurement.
{"formula": "Ag6Au5Zn", "space_group": "C2/m", "property": "Bader charges", "method": {"name": "r²SCAN, with Bader's analysis of the density", "program": "our DFT code", "known_error": "In our tests on over 100 crystals, our DFT code's and VASP's mean charges of an element differed by 0.01 e in the median, and by about 0.3 e at most, in perchlorates, where our DFT code's match a calculation with all the electrons."}, "notes": ["Sites are numbered by element in the order of the structure's list, and are given only where an element's atoms differ by 0.05 e or more.", "A Bader charge is not an oxidation state: in a salt it's usually smaller, and in an alloy it also counts how the atoms share the space.", "Our own script averages the atoms' charges, and gives any maximum of the density on a bond between two like atoms of a non-metal or metalloid to those atoms.", "Electrons between the atoms, as in an electride, count as an atom's unless the density has a maximum there.", "The values leave out spin–orbit coupling."], "structure": {"cell": {"a": 9.602, "b": 8.606, "c": 5.029, "beta": 99.32}, "sites": [["Ag", "4i", 0.2497, 0, 0.7433], ["Ag", "8j", 0.2488, 0.335, 0.7501], ["Au", "2a", 0, 0, 0], ["Au", "4g", 0, 0.3377, 0], ["Au", "4h", 0, 0.1741, 0.5], ["Zn", "2d", 0, 0.5, 0.5]], "relaxed_in": "r²SCAN", "starting_structure": "a calculated one from the Alexandria database"}, "values": {"mean_charges_e": {"Ag": 0.12, "Au": -0.25, "Zn": 0.56}, "charges_of_unlike_sites_e": {"Au1": -0.18, "Au2": -0.29, "Au3": -0.25}, "mean_basin_volumes_Å3": {"Ag": 16.3, "Au": 19.0, "Zn": 12.6}}, "ground_state": {"method": "r²SCAN", "program": "our DFT code", "energy_above_hull_meV_per_atom": 29, "magnetic_order": "none"}, "notes_on_the_results": {"notes": ["The remaining notes are on the crystal's structure and ground state.", "Another structure of this formula, one from Alexandria in space group Immm, lies 8 meV per atom below the crystal."]}, "run_times": {"this_property": ["Our DFT code, r²SCAN single point with Bader charges (12 atoms, 500 k-points): 39 s on 16 vCPUs (Intel Xeon)."]}}